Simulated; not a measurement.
{"formula": "Ta4GeC2", "space_group": "Cmcm", "property": "plasma frequency and Fermi velocity", "method": {"name": "r²SCAN", "program": "The DFT code and BoltzTraP2 26.3.1", "known_error": "In our tests on 28 metals, its plasma frequencies missed the measured ones by 13% in the median and were mostly too high, most of all in the magnets Fe and FeSn, at 1.7 and 2.6 times the measured."}, "notes": ["BoltzTraP2 interpolated the bands from 207 irreducible k-points. The sums over the Fermi surface are at 300 K, without spin–orbit coupling. The plasma frequency is Drude's, unscreened. All electrons are taken to have one mean free path λ, which isn't calculated. Correlations that make electrons heavier are left out."], "values": {"plasma_frequency_eV": 3.21, "rms_fermi_velocity_1e5_m_per_s": 3.95, "resistivity_times_mean_free_path_1e-16_ohm_m2": 19.9, "lowest_plasma_frequency_eV": 2.89, "highest_plasma_frequency_eV": 3.63, "resistivity_times_mean_free_path_along_best_axis_1e-16_ohm_m2": 16.1, "resistivity_times_mean_free_path_along_worst_axis_1e-16_ohm_m2": 23.9}, "structure": {"cell": {"a": 3.313, "b": 10.501, "c": 11.032}, "sites": [["Ta", "4a", 0, 0, 0], ["Ta", "4c", 0, 0.4202, 0.25], ["Ta", "8f", 0, 0.2647, 0.6089], ["Ge", "4c", 0, 0.1059, 0.25], ["C", "8f", 0, 0.3632, 0.062]], "relaxed_in": "r²SCAN", "starting_structure": "a calculated one from the Alexandria database"}, "ground_state": {"method": "r²SCAN", "program": "dft", "energy_above_hull_meV_per_atom": 61, "magnetic_order": "none"}, "notes_on_the_results": {"notes": ["The plasma frequency is 3.63 eV along a, 3.06 along c and 2.89 along b, with a root mean square of 3.21. On their own k-mesh, these sums have 0.35 states per eV and atom at the Fermi level.", "The resistivity times λ is 16.1 × 10⁻¹⁶ Ω m² along a, 21.3 along c and 23.9 along b, with a harmonic mean of 19.9."]}, "run_times": {"this_property": ["r²SCAN single point with band energies, 3 runs (14 atoms, 240 k-points): from 10 s (bands at 96 k-points) to 23 s (bands at 320 k-points) on 16 vCPUs (AMD EPYC), summing to 56 s.", "BoltzTraP2, band interpolation and Boltzmann transport, 2 runs (14 atoms, 7 bands): 3 s (96 irreducible k-points) and 3 s (207 irreducible k-points) on 4 vCPUs (AMD EPYC).", "Together these used 15 vCPU-minutes."]}}